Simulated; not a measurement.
{"formula": "FeAs2O6", "space_group": "C2/m", "property": "electric field gradients and quadrupole couplings", "method": {"name": "r²SCAN+U (U = 2.5 eV on Fe)", "program": "dft", "known_error": "In our tests on 74 crystals, none a known magnet or with a U, 83 quadrupole couplings lay typically 10% from the measured ones, but small ones can be far off, and in four salts with nearly degenerate d orbitals Fe's Mössbauer splittings were mostly 1.6 to 3 times too large."}, "notes": ["The gradients are for atoms at rest. Vzz is the tensor's principal value of largest size. A coupling is the size of eQVzz/h, for the isotope's tabulated quadrupole moment Q (Stone, IAEA, INDC(NDS)-0833, 2021). A site's number counts its element's sites in the structure's order.", "The gradients are those of the magnetic state, whose order, uneven filling of the orbitals or slight distortion can give a site a gradient or an asymmetry that the structure's symmetry forbids. Where it makes a site's atoms differ, the largest is given. An NQR line leaves out the hyperfine field of that order, which would split it.", "The remaining notes are on the crystal's structure and ground state.", "In our tests on oxides, the gap in r²SCAN with a U missed measured ones by 0.5 eV on average, and was about as often too wide as too narrow.", "r²SCAN+U can choose the wrong magnetic order, or give one to a crystal that really has none.", "With a U, an order of the d orbitals can distort a crystal far more than it really does."], "caution": "The crystal's structure or ground state is in some doubt; see the notes after the results.", "structure": {"cell": {"a": 4.809, "b": 8.278, "c": 4.603, "beta": 90.14}, "sites": [["Fe", "2a", 0, 0, 0], ["As", "4h", 0, 0.3331, 0.5], ["O", "4i", 0.3658, 0, 0.2795], ["O", "8j", 0.1831, 0.1822, 0.7195]], "relaxed_in": "r²SCAN+U (U = 2.5 eV on Fe)", "starting_structure": "a calculated one, made by putting other elements into a structure from the Materials Project or the Crystallography Open Database and relaxing it with the learned potential PET-OMat"}, "values": {"sites": {"Fe": {"Vzz_1e21_V_per_m2": 20.3, "asymmetry": 0.03}, "As": {"Vzz_1e21_V_per_m2": 2.06, "asymmetry": 0.31, "Vzz_axis": "at 48° to its shortest bond (to O)", "isotope": "75As", "quadrupole_coupling_size_MHz": 15.5, "highest_NQR_line_MHz": 7.87}, "O1": {"Vzz_1e21_V_per_m2": -12.8, "asymmetry": 0.55, "isotope": "17O", "quadrupole_coupling_size_MHz": 7.93, "highest_NQR_line_MHz": 2.26}, "O2": {"Vzz_1e21_V_per_m2": -13.0, "asymmetry": 0.54, "isotope": "17O", "quadrupole_coupling_size_MHz": 8.05, "highest_NQR_line_MHz": 2.3}}}, "ground_state": {"method": "r²SCAN+U", "program": "dft", "energy_above_hull_meV_per_atom": 0, "magnetic_order": "antiferromagnetic"}, "notes_on_the_results": {"notes": ["By Löwdin's projections, As's p orbital along the axis of Vzz holds 0.65 electrons, and the two across it 0.66 each on average. These counts move charge from anions to cations, so they compare only between sites with like neighbours, and to about 0.03 electron. In our tests an imbalance of under 0.2 electron followed the gradient poorly.", "The remaining notes are on the crystal's structure and ground state.", "The crystal's structure is within 0.1 Å of space group P-31m.", "The crystal's relaxation began in space group P-31m with 9 atoms in the primitive cell, and didn't keep that symmetry.", "Learned potentials relaxed some other structures of this formula and put them higher, and DFT didn't calculate them, so one may still be lower.", "The electrons with a U may settle in several states, and this is the lowest that a search found in this cell."]}, "run_times": {"this_property": ["r²SCAN+U single point with electric field gradients (18 atoms, 192 k-points, spin-polarised): 10 s on 16 vCPUs (AMD EPYC).", "r²SCAN+U single point (18 atoms, 192 k-points, spin-polarised): 21 s on 16 vCPUs (AMD EPYC).", "Together these used 8.3 vCPU-minutes."]}}